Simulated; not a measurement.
{"formula": "Mg8RuAu2", "space_group": "Immm", "property": "optical response and colour of a metal", "method": {"name": "r²SCAN", "program": "dft", "known_error": "In our tests on 21 metals, its reflectance near 633 nm missed the measured one by 4 percentage points in the median, but by 19 to 28 in copper, TiN and AuAl₂, and in an earlier test by 38 in VN."}, "notes": ["The spectrum is that of independent particles, without local fields or spin–orbit coupling. The free electrons' damping isn't calculated, but taken as 0.1 eV. The transitions between bands are smeared by 0.1 eV, and their lifetimes, which would smooth peaks and dips, are left out.", "A reflectance is a flat surface's at normal incidence, and the colour is that of its mirror reflection in daylight. They and ε are means over polarisations. The film is free-standing and has that mean ε, and the sunlight is AM1.5G. The sphere is far smaller than the wavelength, and a value for a range is a mean over photon energy. The dip is the lowest clear local minimum from 390 to 750 nm, and its place is only rough.", "The lowest plasmon is taken as the first energy at which ε₁ rises through zero with an ε₂ under 2, or under 5 if that zero is sharp. The strongest peak of energy loss can lie far higher. Over 8 eV ε₁ often grazes zero, so the plasmon can be many eV wide, and another zero could have counted. Its energy hasn't been tested against measurement."], "structure": {"cell": {"a": 4.474, "b": 7.554, "c": 12.155}, "sites": [["Mg", "4g", 0, 0.3041, 0], ["Mg", "4i", 0, 0, 0.138], ["Mg", "8l", 0, 0.2218, 0.3475], ["Ru", "2b", 0, 0.5, 0.5], ["Au", "4j", 0.5, 0, 0.3024]], "relaxed_in": "r²SCAN", "starting_structure": "a calculated one from the Alexandria database"}, "values": {"unscreened_plasma_energy_of_free_electrons_eV": 4.39, "least_unscreened_plasma_energy_over_polarisations_eV": 2.82, "polarisation_of_plasmon_and_onset": "along a", "lowest_plasmon_eV": 11.41, "interband_onset_eV": null, "reflectance_percent": {"450 nm": 61, "550 nm": 60, "633 nm": 60, "650 nm": 61}, "permittivity_at_633_nm": {"ε1": -5.3, "ε2": 20}, "dip_in_reflectance": {"wavelength_nm": 600, "reflectance_percent": 59}, "interband_ε2": {"0.5 eV": 77, "0.75 eV": 43, "1 eV": 32, "1.25 eV": 30, "1.5 eV": 26, "2 eV": 20, "3 eV": 11, "5 eV": 3.8}, "plasmonic_quality_−ε1/ε2_at_633_nm": 0.26, "colour_CIELAB": {"L*": 82, "a*": 0, "b*": -1, "C*": 1}, "sunlight_absorbed_by_an_opaque_piece_percent": 35, "daylight_through_a_10_nm_film_percent": 21, "width_of_hyperbolic_range_eV": 0.0, "absorption_of_a_small_sphere_in_water_um2_per_um3": {"400 to 700 nm": 16, "700 to 1350 nm": 4.7}, "mean_interband_ε2_from_800_to_2500_nm": 38}, "ground_state": {"method": "r²SCAN", "program": "dft", "energy_above_hull_meV_per_atom": 58, "magnetic_order": "none"}, "notes_on_the_results": {"notes": ["The free electrons' plasma energy is 4.39 eV (5.3 along a, 4.6 along b and 2.8 along c). The plasmon is given for light polarised along a, where the crystal conducts best. With the transitions between bands, the lowest plasmon lies at 11.41 eV, where that polarisation's ε₁ rises through zero and ε₂, with the free electrons' part, is 0.89.", "For light polarised along a, the ε₂ of the transitions between bands is already over 1 at 0.3 eV, the lowest energy that is looked at, so no onset is given. A clear window, in which it stays under 1 just above the plasmon, is looked for only where the plasmon lies under 5 eV.", "At 633 nm, depending on the polarisation, it reflects 63% along a, 59% along b and 59% along c, a contrast of 4 points.", "The absorption of a small sphere of it in water has no strong, clear peak between 0.5 and 5 eV, but rises to 143 μm² per μm³ by 5 eV. The sphere's plasmon needs ε₁ near −3.5 and a small ε₂.", "From 0.42 eV to 1.54 eV, ε₁ is negative for one polarisation and positive for another. But to count as hyperbolic it has to be larger in size than ε₂ in both, and no such range is 0.05 eV wide. Within that stretch it comes nearest at 1.00 eV, where ε is −19 + 33i along a, −30 + 30i along b and 14 + 40i along c."]}, "run_times": {"this_property": ["r²SCAN single point with independent-particle optics (11 atoms, 300 k-points, 150-point k-mesh for the optics, 134 bands, k·p interpolation between the k-points): 1.7 min on 4 vCPUs (AMD EPYC)."]}}